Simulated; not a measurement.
{"series": "Core levels of the products of the adsorption of Hhfac on the bare (110) faces of rutile oxides", "what_changes": "the metal", "about": "These values are gathered from the members' own records, and the series may have further members that aren't given here. A pair of members is compared in the methods that have both. The methods disagree on it if two put it in opposite orders, each by more than any stated margin, and it's otherwise too close to tell if one is within that margin. Signs are counted likewise. A percentage is null where the mean size is within the margin. Agreement between methods doesn't show that they're right.", "quantities": [{"quantity": "O 1s binding energy from the clean face's vacuum level, in eV", "methods_and_checks": ["Plane-wave PAW DFT in VASP 6.6.1, as the difference of total energies with and without a core hole, corrected on a surface for the hole's periodic images. Each functional takes the same structure, which r²SCAN+rVV10 in our DFT code relaxed, mostly from a learned potential's proposal. Each element's binding energies are tied to one measured line, so the functionals' agreement on their size shows little, and it's their changes between members that test them. The runs have a frozen core, and on our test molecules r²SCAN's 2p shifts of Al, Si, P and S were on average 6 to 7% larger than all-electron PySCF's, by up to 0.6 eV, and some metals' were off by as large a share or more. A small shift whose initial- and final-state parts nearly cancel can be off by a larger one. A member with unlike atoms of an element gives the sort that its note names. Unless the quantity names an element, that atom can be of another element from one member to the next, as the one that binds comes first. Outside metals each face has its own zero, its vacuum level, so a change of binding energy between faces includes that of their potentials, and spectra wouldn't show it as it stands. Members can differ in their site and coverage, and their own records have the known errors."], "members": [{"member": "bare rutile TiO₂(110)", "note": "1s of O in C5HF6O2, bonded to C, and to Ti of the surface; its sort is unchecked against measurements", "r²SCAN": 537.77, "HSE06": 537.78, "PBEsol": 537.74}, {"member": "bare rutile SnO₂(110)", "note": "1s of O in C5HF6O2, bonded to C, and to Sn of the surface; its sort is unchecked against measurements", "r²SCAN": 538.24, "HSE06": 538.3, "PBEsol": 538.06}], "agreement": {"margin": 0.1, "all methods": {"on_each_member's_sign": {"agree": 2, "disagree": 0}, "on_each_pair's_order": {"agree": 1, "disagree": 0}}, "HSE06 against r²SCAN": {"on_each_member's_sign": {"agree": 2, "disagree": 0}, "on_each_pair's_order": {"agree": 1, "disagree": 0}, "mean_difference": 0.035, "mean_absolute_difference_as_percent_of_the_mean_size": 0.0, "mean_absolute_difference_in_changes_between_members_as_percent_of_their_mean_size": 10.6}, "PBEsol against r²SCAN": {"on_each_member's_sign": {"agree": 2, "disagree": 0}, "on_each_pair's_order": {"agree": 1, "disagree": 0}, "mean_difference": -0.105, "mean_absolute_difference_as_percent_of_the_mean_size": 0.0, "mean_absolute_difference_in_changes_between_members_as_percent_of_their_mean_size": 31.9}}}, {"quantity": "shift from free Hhfac's O bonded to C, in eV", "methods_and_checks": ["Plane-wave PAW DFT in VASP 6.6.1, as the difference of total energies with and without a core hole, corrected on a surface for the hole's periodic images. Each functional takes the same structure, which r²SCAN+rVV10 in our DFT code relaxed, mostly from a learned potential's proposal. Each element's binding energies are tied to one measured line, so the functionals' agreement on their size shows little, and it's their changes between members that test them. The runs have a frozen core, and on our test molecules r²SCAN's 2p shifts of Al, Si, P and S were on average 6 to 7% larger than all-electron PySCF's, by up to 0.6 eV, and some metals' were off by as large a share or more. A small shift whose initial- and final-state parts nearly cancel can be off by a larger one. A member with unlike atoms of an element gives the sort that its note names. Unless the quantity names an element, that atom can be of another element from one member to the next, as the one that binds comes first. Outside metals each face has its own zero, its vacuum level, so a change of binding energy between faces includes that of their potentials, and spectra wouldn't show it as it stands. Members can differ in their site and coverage, and their own records have the known errors."], "members": [{"member": "bare rutile TiO₂(110)", "note": "1s of O in C5HF6O2, bonded to C, and to Ti of the surface; counted from free Hhfac's O bonded to C; its sort is unchecked against measurements", "r²SCAN": -1.13, "HSE06": -1.13, "PBEsol": -1.21}, {"member": "bare rutile SnO₂(110)", "note": "1s of O in C5HF6O2, bonded to C, and to Sn of the surface; counted from free Hhfac's O bonded to C; its sort is unchecked against measurements", "r²SCAN": -0.67, "HSE06": -0.61, "PBEsol": -0.89}], "agreement": {"margin": 0.1, "all methods": {"on_each_member's_sign": {"agree": 2, "disagree": 0}, "on_each_pair's_order": {"agree": 1, "disagree": 0}}, "HSE06 against r²SCAN": {"on_each_member's_sign": {"agree": 2, "disagree": 0}, "on_each_pair's_order": {"agree": 1, "disagree": 0}, "mean_difference": 0.03, "mean_absolute_difference_as_percent_of_the_mean_size": 3.3, "mean_absolute_difference_in_changes_between_members_as_percent_of_their_mean_size": 13.0}, "PBEsol against r²SCAN": {"on_each_member's_sign": {"agree": 2, "disagree": 0}, "on_each_pair's_order": {"agree": 1, "disagree": 0}, "mean_difference": -0.15, "mean_absolute_difference_as_percent_of_the_mean_size": 16.7, "mean_absolute_difference_in_changes_between_members_as_percent_of_their_mean_size": 30.4}}}, {"quantity": "F 1s binding energy from the clean face's vacuum level, in eV", "methods_and_checks": ["Plane-wave PAW DFT in VASP 6.6.1, as the difference of total energies with and without a core hole, corrected on a surface for the hole's periodic images. Each functional takes the same structure, which r²SCAN+rVV10 in our DFT code relaxed, mostly from a learned potential's proposal. Each element's binding energies are tied to one measured line, so the functionals' agreement on their size shows little, and it's their changes between members that test them. The runs have a frozen core, and on our test molecules r²SCAN's 2p shifts of Al, Si, P and S were on average 6 to 7% larger than all-electron PySCF's, by up to 0.6 eV, and some metals' were off by as large a share or more. A small shift whose initial- and final-state parts nearly cancel can be off by a larger one. A member with unlike atoms of an element gives the sort that its note names. Unless the quantity names an element, that atom can be of another element from one member to the next, as the one that binds comes first. Outside metals each face has its own zero, its vacuum level, so a change of binding energy between faces includes that of their potentials, and spectra wouldn't show it as it stands. Members can differ in their site and coverage, and their own records have the known errors."], "members": [{"member": "bare rutile TiO₂(110)", "note": "1s of F in C5HF6O2, bonded to C; its sort is unchecked against measurements", "r²SCAN": 693.64, "HSE06": 693.72, "PBEsol": 693.57}, {"member": "bare rutile SnO₂(110)", "note": "1s of F in C5HF6O2, bonded to C; its sort is unchecked against measurements", "r²SCAN": 693.73, "HSE06": 693.86, "PBEsol": 693.55}], "agreement": {"margin": 0.1, "all methods": {"on_each_member's_sign": {"agree": 2, "disagree": 0}, "on_each_pair's_order": {"agree": 0, "disagree": 0, "too_close_to_tell": 1}}, "HSE06 against r²SCAN": {"on_each_member's_sign": {"agree": 2, "disagree": 0}, "on_each_pair's_order": {"agree": 0, "disagree": 0, "too_close_to_tell": 1}, "mean_difference": 0.105, "mean_absolute_difference_as_percent_of_the_mean_size": 0.0, "mean_absolute_difference_in_changes_between_members_as_percent_of_their_mean_size": null}, "PBEsol against r²SCAN": {"on_each_member's_sign": {"agree": 2, "disagree": 0}, "on_each_pair's_order": {"agree": 0, "disagree": 0, "too_close_to_tell": 1}, "mean_difference": -0.125, "mean_absolute_difference_as_percent_of_the_mean_size": 0.0, "mean_absolute_difference_in_changes_between_members_as_percent_of_their_mean_size": null}}}, {"quantity": "shift from free Hhfac's F bonded to C, in eV", "methods_and_checks": ["Plane-wave PAW DFT in VASP 6.6.1, as the difference of total energies with and without a core hole, corrected on a surface for the hole's periodic images. Each functional takes the same structure, which r²SCAN+rVV10 in our DFT code relaxed, mostly from a learned potential's proposal. Each element's binding energies are tied to one measured line, so the functionals' agreement on their size shows little, and it's their changes between members that test them. The runs have a frozen core, and on our test molecules r²SCAN's 2p shifts of Al, Si, P and S were on average 6 to 7% larger than all-electron PySCF's, by up to 0.6 eV, and some metals' were off by as large a share or more. A small shift whose initial- and final-state parts nearly cancel can be off by a larger one. A member with unlike atoms of an element gives the sort that its note names. Unless the quantity names an element, that atom can be of another element from one member to the next, as the one that binds comes first. Outside metals each face has its own zero, its vacuum level, so a change of binding energy between faces includes that of their potentials, and spectra wouldn't show it as it stands. Members can differ in their site and coverage, and their own records have the known errors."], "members": [{"member": "bare rutile TiO₂(110)", "note": "1s of F in C5HF6O2, bonded to C; counted from free Hhfac's F bonded to C (the mean of 6 such atoms, at 694.49 eV in r²SCAN, which lie from 694.41 to 694.63); its sort is unchecked against measurements", "r²SCAN": -0.85, "HSE06": -0.81, "PBEsol": -0.88}, {"member": "bare rutile SnO₂(110)", "note": "1s of F in C5HF6O2, bonded to C; counted from free Hhfac's F bonded to C (the mean of 6 such atoms, at 694.49 eV in r²SCAN, which lie from 694.41 to 694.63); its sort is unchecked against measurements", "r²SCAN": -0.75, "HSE06": -0.67, "PBEsol": -0.9}], "agreement": {"margin": 0.1, "all methods": {"on_each_member's_sign": {"agree": 2, "disagree": 0}, "on_each_pair's_order": {"agree": 0, "disagree": 0, "too_close_to_tell": 1}}, "HSE06 against r²SCAN": {"on_each_member's_sign": {"agree": 2, "disagree": 0}, "on_each_pair's_order": {"agree": 0, "disagree": 0, "too_close_to_tell": 1}, "mean_difference": 0.06, "mean_absolute_difference_as_percent_of_the_mean_size": 7.5, "mean_absolute_difference_in_changes_between_members_as_percent_of_their_mean_size": null}, "PBEsol against r²SCAN": {"on_each_member's_sign": {"agree": 2, "disagree": 0}, "on_each_pair's_order": {"agree": 0, "disagree": 0, "too_close_to_tell": 1}, "mean_difference": -0.09, "mean_absolute_difference_as_percent_of_the_mean_size": 11.3, "mean_absolute_difference_in_changes_between_members_as_percent_of_their_mean_size": null}}}, {"quantity": "C 1s binding energy from the clean face's vacuum level, in eV", "methods_and_checks": ["Plane-wave PAW DFT in VASP 6.6.1, as the difference of total energies with and without a core hole, corrected on a surface for the hole's periodic images. Each functional takes the same structure, which r²SCAN+rVV10 in our DFT code relaxed, mostly from a learned potential's proposal. Each element's binding energies are tied to one measured line, so the functionals' agreement on their size shows little, and it's their changes between members that test them. The runs have a frozen core, and on our test molecules r²SCAN's 2p shifts of Al, Si, P and S were on average 6 to 7% larger than all-electron PySCF's, by up to 0.6 eV, and some metals' were off by as large a share or more. A small shift whose initial- and final-state parts nearly cancel can be off by a larger one. A member with unlike atoms of an element gives the sort that its note names. Unless the quantity names an element, that atom can be of another element from one member to the next, as the one that binds comes first. Outside metals each face has its own zero, its vacuum level, so a change of binding energy between faces includes that of their potentials, and spectra wouldn't show it as it stands. Members can differ in their site and coverage, and their own records have the known errors."], "members": [{"member": "bare rutile TiO₂(110)", "note": "1s of C in C5HF6O2, bonded to O and 2 C; its sort is unchecked against measurements", "r²SCAN": 293.2, "HSE06": 293.48, "PBEsol": 293.04}, {"member": "bare rutile SnO₂(110)", "note": "1s of C in C5HF6O2, bonded to O and 2 C; its own record has a doubt; its sort is unchecked against measurements. Its energy was slow to settle, probably as electrons drifted into a level that the hole pulls down, so every functional's value may include some or all of that transfer.", "HSE06": 293.74, "PBEsol": 293.11}]}, {"quantity": "shift from free Hhfac's C bonded to O and 2 C, in eV", "methods_and_checks": ["Plane-wave PAW DFT in VASP 6.6.1, as the difference of total energies with and without a core hole, corrected on a surface for the hole's periodic images. Each functional takes the same structure, which r²SCAN+rVV10 in our DFT code relaxed, mostly from a learned potential's proposal. Each element's binding energies are tied to one measured line, so the functionals' agreement on their size shows little, and it's their changes between members that test them. The runs have a frozen core, and on our test molecules r²SCAN's 2p shifts of Al, Si, P and S were on average 6 to 7% larger than all-electron PySCF's, by up to 0.6 eV, and some metals' were off by as large a share or more. A small shift whose initial- and final-state parts nearly cancel can be off by a larger one. A member with unlike atoms of an element gives the sort that its note names. Unless the quantity names an element, that atom can be of another element from one member to the next, as the one that binds comes first. Outside metals each face has its own zero, its vacuum level, so a change of binding energy between faces includes that of their potentials, and spectra wouldn't show it as it stands. Members can differ in their site and coverage, and their own records have the known errors."], "members": [{"member": "bare rutile TiO₂(110)", "note": "1s of C in C5HF6O2, bonded to O and 2 C; counted from free Hhfac's C bonded to O and 2 C (the mean of 2 such atoms, at 294.40 eV in r²SCAN, which lie from 294.33 to 294.47); its sort is unchecked against measurements", "r²SCAN": -1.2, "HSE06": -1.12, "PBEsol": -1.27}, {"member": "bare rutile SnO₂(110)", "note": "1s of C in C5HF6O2, bonded to O and 2 C; counted from free Hhfac's C bonded to O and 2 C (the mean of 2 such atoms, at 294.40 eV in r²SCAN, which lie from 294.33 to 294.47); its own record has a doubt; its sort is unchecked against measurements. Its energy was slow to settle, probably as electrons drifted into a level that the hole pulls down, so every functional's value may include some or all of that transfer.", "HSE06": -0.87, "PBEsol": -1.21}]}, {"quantity": "shift from free Hhfac's C bonded to 3 F and C, in eV", "methods_and_checks": ["Plane-wave PAW DFT in VASP 6.6.1, as the difference of total energies with and without a core hole, corrected on a surface for the hole's periodic images. Each functional takes the same structure, which r²SCAN+rVV10 in our DFT code relaxed, mostly from a learned potential's proposal. Each element's binding energies are tied to one measured line, so the functionals' agreement on their size shows little, and it's their changes between members that test them. The runs have a frozen core, and on our test molecules r²SCAN's 2p shifts of Al, Si, P and S were on average 6 to 7% larger than all-electron PySCF's, by up to 0.6 eV, and some metals' were off by as large a share or more. A small shift whose initial- and final-state parts nearly cancel can be off by a larger one. A member with unlike atoms of an element gives the sort that its note names. Unless the quantity names an element, that atom can be of another element from one member to the next, as the one that binds comes first. Outside metals each face has its own zero, its vacuum level, so a change of binding energy between faces includes that of their potentials, and spectra wouldn't show it as it stands. Members can differ in their site and coverage, and their own records have the known errors."], "members": [{"member": "bare rutile TiO₂(110)", "note": "1s of C in C5HF6O2, bonded to 3 F and C; counted from free Hhfac's C bonded to 3 F and C (the mean of 2 such atoms, at 298.93 eV in r²SCAN, which lie from 298.76 to 299.11); its sort is unchecked against measurements", "r²SCAN": -1.05, "HSE06": -1.01, "PBEsol": -1.09}, {"member": "bare rutile SnO₂(110)", "note": "1s of C in C5HF6O2, bonded to 3 F and C; counted from free Hhfac's C bonded to 3 F and C (the mean of 2 such atoms, at 298.93 eV in r²SCAN, which lie from 298.76 to 299.11); its sort is unchecked against measurements", "r²SCAN": -0.93, "HSE06": -0.83, "PBEsol": -1.08}], "agreement": {"margin": 0.1, "all methods": {"on_each_member's_sign": {"agree": 2, "disagree": 0}, "on_each_pair's_order": {"agree": 0, "disagree": 0, "too_close_to_tell": 1}}, "HSE06 against r²SCAN": {"on_each_member's_sign": {"agree": 2, "disagree": 0}, "on_each_pair's_order": {"agree": 1, "disagree": 0}, "mean_difference": 0.07, "mean_absolute_difference_as_percent_of_the_mean_size": 7.1, "mean_absolute_difference_in_changes_between_members_as_percent_of_their_mean_size": 50.0}, "PBEsol against r²SCAN": {"on_each_member's_sign": {"agree": 2, "disagree": 0}, "on_each_pair's_order": {"agree": 0, "disagree": 0, "too_close_to_tell": 1}, "mean_difference": -0.095, "mean_absolute_difference_as_percent_of_the_mean_size": 9.6, "mean_absolute_difference_in_changes_between_members_as_percent_of_their_mean_size": 91.7}}}, {"quantity": "shift from free Hhfac's C bonded to H and 2 C, in eV", "methods_and_checks": ["Plane-wave PAW DFT in VASP 6.6.1, as the difference of total energies with and without a core hole, corrected on a surface for the hole's periodic images. Each functional takes the same structure, which r²SCAN+rVV10 in our DFT code relaxed, mostly from a learned potential's proposal. Each element's binding energies are tied to one measured line, so the functionals' agreement on their size shows little, and it's their changes between members that test them. The runs have a frozen core, and on our test molecules r²SCAN's 2p shifts of Al, Si, P and S were on average 6 to 7% larger than all-electron PySCF's, by up to 0.6 eV, and some metals' were off by as large a share or more. A small shift whose initial- and final-state parts nearly cancel can be off by a larger one. A member with unlike atoms of an element gives the sort that its note names. Unless the quantity names an element, that atom can be of another element from one member to the next, as the one that binds comes first. Outside metals each face has its own zero, its vacuum level, so a change of binding energy between faces includes that of their potentials, and spectra wouldn't show it as it stands. Members can differ in their site and coverage, and their own records have the known errors."], "members": [{"member": "bare rutile TiO₂(110)", "note": "1s of C in C5HF6O2, bonded to H and 2 C; counted from free Hhfac's C bonded to H and 2 C; its sort is unchecked against measurements", "r²SCAN": -1.33, "HSE06": -1.31, "PBEsol": -1.36}, {"member": "bare rutile SnO₂(110)", "note": "1s of C in C5HF6O2, bonded to H and 2 C; counted from free Hhfac's C bonded to H and 2 C; its sort is unchecked against measurements", "r²SCAN": -1.07, "HSE06": -0.98, "PBEsol": -1.22}], "agreement": {"margin": 0.1, "all methods": {"on_each_member's_sign": {"agree": 2, "disagree": 0}, "on_each_pair's_order": {"agree": 1, "disagree": 0}}, "HSE06 against r²SCAN": {"on_each_member's_sign": {"agree": 2, "disagree": 0}, "on_each_pair's_order": {"agree": 1, "disagree": 0}, "mean_difference": 0.055, "mean_absolute_difference_as_percent_of_the_mean_size": 4.6, "mean_absolute_difference_in_changes_between_members_as_percent_of_their_mean_size": 26.9}, "PBEsol against r²SCAN": {"on_each_member's_sign": {"agree": 2, "disagree": 0}, "on_each_pair's_order": {"agree": 1, "disagree": 0}, "mean_difference": -0.09, "mean_absolute_difference_as_percent_of_the_mean_size": 7.5, "mean_absolute_difference_in_changes_between_members_as_percent_of_their_mean_size": 46.2}}}, {"quantity": "shift from the substrate's own line, of a surface atom that the species has changed, in eV", "methods_and_checks": ["Plane-wave PAW DFT in VASP 6.6.1, as the difference of total energies with and without a core hole, corrected on a surface for the hole's periodic images. Each functional takes the same structure, which r²SCAN+rVV10 in our DFT code relaxed, mostly from a learned potential's proposal. Each element's binding energies are tied to one measured line, so the functionals' agreement on their size shows little, and it's their changes between members that test them. The runs have a frozen core, and on our test molecules r²SCAN's 2p shifts of Al, Si, P and S were on average 6 to 7% larger than all-electron PySCF's, by up to 0.6 eV, and some metals' were off by as large a share or more. A small shift whose initial- and final-state parts nearly cancel can be off by a larger one. A member with unlike atoms of an element gives the sort that its note names. Unless the quantity names an element, that atom can be of another element from one member to the next, as the one that binds comes first. Outside metals each face has its own zero, its vacuum level, so a change of binding energy between faces includes that of their potentials, and spectra wouldn't show it as it stands. Members can differ in their site and coverage, and their own records have the known errors."], "members": [{"member": "bare rutile TiO₂(110)", "note": "2p3/2 of surface Ti bonded to 5 O, and to O of the species; its own record has a doubt; its sort is unchecked against measurements. Its energy was slow to settle, probably as electrons drifted into a level that the hole pulls down, so every functional's value may include some or all of that transfer.", "HSE06": 0.26, "PBEsol": 0.16}, {"member": "bare rutile SnO₂(110)", "note": "3d5/2 of surface Sn bonded to 5 O, and to O of the species; its sort is unchecked against measurements", "r²SCAN": 0.29, "HSE06": 0.3, "PBEsol": 0.27}]}]}